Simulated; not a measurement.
{"formula": "SrHgO2", "space_group": "R-3m", "property": "spin–orbit splittings at the band edges", "method": {"name": "r²SCAN with spin–orbit coupling", "program": "dft", "known_error": "In our tests on 11 semiconductors with no atom heavier than tellurium, r²SCAN's split-off energies were typically 5% under the measured ones (in Carrier and Wei, arXiv:cond-mat/0403409), while its gaps are usually too narrow, and its spin splittings have had only one test against measurement (Sakano et al., arXiv:1205.3005)."}, "notes": ["The bands, and so the gap, were made self-consistent with spin–orbit coupling, with no atom moved.", "The crystal has an inversion, which with time reversal keeps every level twofold, so no band's spins are split.", "Coordinates of k are in the reciprocal axes of the conventional cell.", "The remaining notes are on the crystal's structure and ground state.", "A measured crystal that otherwise matches it is reported with a distortion to a lower symmetry, which the calculated one lacks.", "The gap in r²SCAN is typically 20 to 30% too narrow, by our tests."], "structure": {"cell": {"a": 3.834, "c": 19.059}, "sites": [["Sr", "3a", 0, 0, 0], ["Hg", "3b", 0, 0, 0.5], ["O", "6c", 0, 0, 0.3969]], "relaxed_in": "r²SCAN", "starting_structure": "a measured one from the Crystallography Open Database"}, "values": {"r²SCAN_gap_without_the_coupling_eV": 2.85, "r²SCAN_gap_with_the_coupling_eV": 2.82, "valence_top_at": "zone-boundary point k = (0, 0, 1.5)", "conduction_bottom_at": "Γ", "valence_spin_splitting_meV": 0, "valence_spin_splitting_coefficient_α_eV_Å": 0, "conduction_spin_splitting_meV": 0, "conduction_spin_splitting_coefficient_α_eV_Å": 0}, "ground_state": {"method": "r²SCAN", "program": "dft", "energy_above_hull_meV_per_atom": 0, "magnetic_order": "none"}, "notes_on_the_results": {"notes": ["Without the coupling, neither edge is a threefold level that lies clear of the other bands, so no split-off energy is given.", "The remaining notes are on the crystal's structure and ground state.", "The crystal's relaxation began in space group P3_221 with 12 atoms in the primitive cell, and ended within 0.03 Å of the higher symmetry of space group R-3m."]}, "run_times": {"this_property": ["r²SCAN+SOC single point with band energies (4 atoms, 108 k-points, with a search for the band edges over many further k-points): 13 s on 4 vCPUs (AMD EPYC)."]}}